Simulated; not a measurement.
{"material": "amorphous Sb₅₇In₁₁Te₁₈Se₁₄", "nominal_atomic_percent": {"In": 11.0, "Sb": 57.0, "Se": 14.0, "Te": 18.0}, "how_its_cells_were_made": "A learned potential (a NEP) cooled 6 melts of about 100 atoms (starting temperature 1200 K) at 0.7 to 6.3 K/ps, under 0.3 GPa, and another, PET-MAD, annealed them. VASP, in r²SCAN+rVV10 without spin, then relaxed each glass's atoms and volume at 0 K. The melts were cooled under a load, which was chosen to bring six trial glasses near their measured densities. So fast a quench leaves more disorder than a real glass has, and the composition may really crystallise or unmix.", "cell": "Number 2 of 6. One cell's values scatter about the glass's.", "atoms_in_the_cell": {"In": 11, "Sb": 57, "Se": 14, "Te": 18}, "structure": {"method": "A learned potential's quench, last relaxed in r²SCAN+rVV10 by our DFT code.", "cubic_cell_side_angstrom": 14.787, "positions_angstrom": {"In": [[3.78, 1.61, 0.19], [11.62, 14.08, 11.66], [2.69, 0.0, 3.56], [9.89, 6.88, 8.86], [2.29, 12.93, 14.06], [11.85, 1.62, 0.73], [13.0, 3.17, 6.36], [4.55, 3.52, 8.13], [1.59, 4.35, 4.98], [4.57, 5.35, 14.08], [1.79, 5.43, 1.49]], "Sb": [[5.17, 9.27, 9.04], [3.66, 12.1, 3.62], [1.26, 11.16, 5.43], [8.85, 13.7, 11.08], [12.85, 8.36, 8.66], [0.73, 9.34, 9.43], [3.66, 7.45, 7.35], [13.04, 10.68, 0.63], [10.32, 4.13, 7.99], [4.62, 0.68, 7.73], [9.29, 13.08, 0.36], [6.38, 10.87, 0.29], [1.33, 3.9, 11.55], [11.12, 5.93, 0.69], [11.74, 3.93, 12.08], [7.86, 0.25, 13.48], [8.2, 1.13, 5.74], [8.33, 4.03, 5.88], [10.09, 4.42, 3.57], [1.75, 3.17, 8.77], [1.77, 0.18, 7.9], [12.91, 13.47, 3.92], [6.27, 5.05, 9.87], [11.85, 7.66, 13.14], [3.22, 9.84, 12.66], [9.64, 8.37, 1.32], [0.42, 9.24, 12.76], [4.1, 9.19, 0.87], [12.62, 9.72, 6.1], [0.03, 1.43, 12.47], [9.33, 0.42, 3.15], [2.16, 6.82, 9.77], [12.03, 13.75, 14.52], [7.05, 10.04, 6.3], [8.55, 7.59, 3.84], [13.62, 12.38, 6.6], [10.15, 12.68, 6.71], [4.63, 8.65, 3.74], [5.21, 1.32, 4.26], [6.25, 1.08, 1.55], [6.12, 6.25, 2.92], [9.85, 9.18, 6.91], [5.23, 13.15, 13.77], [5.34, 0.36, 10.44], [5.88, 12.24, 11.15], [1.1, 8.59, 6.67], [3.68, 2.11, 12.1], [10.21, 12.54, 3.81], [4.48, 7.63, 11.34], [13.23, 6.85, 2.76], [11.7, 1.99, 3.53], [8.59, 4.51, 14.42], [8.7, 3.45, 10.26], [11.79, 10.22, 10.6], [3.26, 11.24, 10.09], [7.9, 0.91, 9.22], [7.18, 9.83, 12.47]], "Se": [[2.13, 6.22, 13.83], [2.48, 11.19, 1.45], [11.73, 9.22, 2.69], [9.87, 2.17, 13.77], [5.85, 3.62, 12.64], [14.73, 11.74, 13.28], [14.76, 4.12, 2.84], [7.9, 3.7, 1.95], [3.97, 3.96, 1.51], [14.74, 8.62, 0.5], [0.45, 4.96, 7.34], [7.45, 10.02, 3.7], [14.35, 11.73, 2.61], [12.81, 12.47, 9.89]], "Te": [[1.87, 14.34, 11.31], [7.25, 12.78, 6.82], [4.43, 4.04, 5.27], [9.47, 7.02, 11.77], [12.82, 1.74, 10.44], [13.41, 3.69, 14.39], [1.36, 0.35, 0.98], [12.04, 6.07, 5.15], [9.27, 10.49, 9.36], [13.58, 6.11, 11.47], [6.17, 13.29, 2.76], [0.86, 1.19, 5.35], [9.66, 11.06, 13.12], [3.23, 12.49, 6.93], [7.2, 6.78, 7.85], [6.61, 7.1, 0.22], [2.07, 7.18, 3.7], [10.71, 0.64, 7.12]]}}, "density": {"method": "The volume that VASP's r²SCAN+rVV10 gave after the learned potential's quench.", "known_error": "It was about 4% under the measured density in 32 chalcogenide glasses and films.", "g_per_cm3": 5.96}, "thermal_conductivity": {"method": "Calculated by the harmonic theory of Allen and Feldman, in r²SCAN+rVV10 without spin, by our plane-wave PAW DFT code. That relaxed the cell's atoms again at its volume, to 0.003 eV/Å, and found its force constants by perturbation theory, at 300 eV and Γ. They were interpolated to 4×4×4 wavevectors. The long-ranged forces of the Born charges are left out in this cell, where the filled and empty levels at that k-point, which may be a defect's, lie within 0.5 eV, and the levels there are smeared by 0.05 eV. A mode's diffusivity sums its couplings to the others by the heat flux, and we gave that sum's delta function a Gaussian's standard deviation of 0.3 meV, which is four spacings of the lower half of the modes. The modes have Bose–Einstein statistics, and the structure is frozen at every temperature. Anharmonicity, the long free paths of sound waves, any electrons' heat and a film's interfaces are left out.", "known_error": "It usually reads low, and it failed its check on changes. For about 35 chalcogenide glasses and films at room temperature, it gave a median of about 0.75 of the measured value, and 0.6 to 1.15 for eight in ten. Most bulk selenides read about 0.7, as did Ge₂Sb₂Te₅, the best-measured film, while one laboratory's films and two Te-rich glasses mostly read high. It followed the changes among bulk Ge–Ga–Se glasses, but among like tellurides it did worse than assuming none. Other temperatures are unchecked, and many such glasses soften or crystallise below 600 K.", "at_300_k_w_per_m_k": 0.17, "along_x_y_and_z_at_300_k_w_per_m_k": [0.162, 0.171, 0.175], "by_temperature_w_per_m_k": {"100 K": 0.158, "150 K": 0.165, "200 K": 0.168, "250 K": 0.169, "300 K": 0.17, "400 K": 0.17, "500 K": 0.171, "600 K": 0.171}}, "notes_on_the_results": {"remarks": ["5 of the 6 melts showed Bragg peaks at first, and ended amorphous only when cooled again, faster."]}, "run_times": ["r²SCAN+rVV10 relaxation, perturbation theory and Allen–Feldman sums in our DFT code (100 atoms): 2,862 s on 16 vCPUs (AMD EPYC)."]}